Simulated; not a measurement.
{"formula": "Sc2Zn2Ga", "space_group": "Cmmm", "property": "relaxed structure and formation energy", "method": {"name": "r²SCAN", "program": "dft", "known_error": "On alloys and other crystals with few anions or none in our tests, it missed measured formation enthalpies by 0.05 eV per atom and volumes by 1.5% on average. Its competing phases and elements may have used any of our builds. Put on one zero, their energies agreed within 0.13 meV per atom in nine of ten, but about one magnetic run in fifty ended in another state."}, "notes": ["The hull is built from a list of measured and predicted phases of these elements, in the same method. Most of those were relaxed by a learned potential and then loosely by DFT, which in a few left the potential's cell as it was.", "In our tests the cohesive energies of 22 transition metals missed by 0.4 eV per atom on average, and a compound carries its elements' errors in proportion.", "The states at the Fermi level are averaged over about 0.1 eV.", "The formation energy is relative to hcp Sc (ferromagnetic in r²SCAN, unlike the real metal; the moments lower that metal by about 40 meV per Sc atom), hcp Zn and α-Ga.", "Our list of phases has no other structure of this formula, so none was compared."], "values": {"formation_energy_eV_per_atom": -0.468, "energy_above_hull_meV_per_atom": 65, "cohesive_energy_eV_per_atom": 3.24, "band_gap_eV": 0.0, "states_at_fermi_level_per_eV_per_atom": 0.7, "unenhanced_sommerfeld_coefficient_mJ_per_K2_per_mol_of_atoms": 1.66, "density_g_per_cm3": 5.46, "volume_Å3_per_atom": 17.68, "magnetic_order": "none", "dimensions_of_bonding": 3, "is_polar": false, "nearest_neighbours_Å": {"Zn–Zn": 2.47, "Zn–Ga": 2.66, "Sc–Zn": 2.87}, "neighbours": {"Sc": "6 Zn (4 at 2.87 and 2 at 2.90 Å), 3 Sc (1 at 3.04 and 2 at 3.17 Å) and 4 Ga at 3.04 Å", "Zn": "4 Zn (2 at 2.47 and 2 at 3.17 Å), 1 Ga at 2.66 Å and 6 Sc (4 at 2.87 and 2 at 2.90 Å)", "Ga": "2 Zn at 2.66 Å (180° apart), 8 Sc at 3.04 Å and 2 Ga at 3.17 Å [cuboctahedron]"}, "lowest_mixture_of_other_formulas": [{"formula": "ScZnGa", "space_group": "P6_3mc", "share_of_atoms": 0.6, "formation_energy_eV_per_atom": -0.617, "structure_is_from": "our own calculations"}, {"formula": "ScZn", "space_group": "Pm-3m", "share_of_atoms": 0.4, "formation_energy_eV_per_atom": -0.407, "structure_is_from": "the Materials Project"}], "energy_above_that_mixture_meV_per_atom": 65}, "structure": {"cell": {"a": 4.215, "b": 13.226, "c": 3.171}, "sites": [["Sc", "4i", 0, 0.115, 0], ["Zn", "4j", 0, 0.2987, 0.5], ["Ga", "2c", 0.5, 0, 0.5]], "relaxed_in": "r²SCAN", "before_relaxation": {"source": "a guess, made by putting other elements into a known structure and scaling its cell", "space_group": "Cmmm", "cell": {"a": 4.118, "b": 12.975, "c": 3.451}, "sites": [["Sc", "4i", 0, 0.1225, 0], ["Zn", "4j", 0, 0.2968, 0.5], ["Ga", "2c", 0.5, 0, 0.5]]}}, "notes_on_the_results": {"notes": ["DFT reaches this structure both by itself and after a learned potential has taken the relaxation's first steps. No distortion of lower symmetry was looked for, except any that an order of spins or orbitals brings, so the crystal may be unstable against one.", "No lower state came from starting with parallel or opposed spins."]}, "run_times": {"relaxation_and_ground_state": ["The learned potential PET-MAD, first guess at the structure, which DFT may not use (5 atoms): 12 s on 4 vCPUs (AMD EPYC).", "r²SCAN single point, 10 runs: from 7 s (5 atoms, 384 k-points, light settings) to 21 s (10 atoms, 192 k-points, spin-polarised, light settings) on 4 vCPUs (AMD EPYC), summing to 1.9 min.", "r²SCAN single point, 2 runs (10 atoms, 192 k-points, spin-polarised, light settings): 7 s each on 16 vCPUs (AMD EPYC).", "r²SCAN relaxation, 4 runs (5 atoms): from 7 s (200 k-points, 2 steps) to 16 s (200 k-points, spin-polarised, 6 steps) on 4 vCPUs (AMD EPYC), summing to 50 s.", "r²SCAN single point with band energies (5 atoms, 480 k-points, bands at 390 k-points): 11 s on 4 vCPUs (AMD EPYC).", "Together these used 16 vCPU-minutes."]}}